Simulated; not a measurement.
{"formula": "K2PdSe10", "space_group": "Pbam", "property": "relaxed structure and ground state", "method": {"name": "revPBE+D3", "program": "dft", "in_general": "The crystal is relaxed with density functional theory in a plane-wave PAW code, using revPBE+D3, with spin. That is revPBE, a GGA functional, with the D3(BJ) correction for dispersion forces. DFT starts from a learned potential's guess (PET-MAD or PET-OMat) where that lies near the starting structure, and from the starting structure too where the guess goes far. A few collinear magnetic orders are tried wherever a moment survives, and the relaxation keeps the starting symmetry unless such an order lowers it. All this is at 0 K, for perfectly ordered crystals, without zero-point energy, spin–orbit coupling or a Hubbard U."}, "structure": {"cell": {"a": 8.097, "b": 16.157, "c": 10.9}, "sites": [["K", "4g", 0.2209, 0.1277, 0], ["K", "4h", 0.2308, 0.3892, 0.5], ["Pd", "4e", 0, 0, 0.2522], ["Se", "4g", 0.1449, 0.4161, 0], ["Se", "4h", 0.1625, 0.1776, 0.5], ["Se", "8i", 0.0342, 0.8501, 0.2365], ["Se", "8i", 0.1504, 0.6565, 0.3319], ["Se", "8i", 0.1902, 0.3232, 0.1666], ["Se", "8i", 0.1992, 0.517, 0.2666]], "relaxed_in": "revPBE+D3", "starting_structure": "a measured one from the Crystallography Open Database", "before_relaxation": {"space_group": "Pbam", "cell": {"a": 8.293, "b": 16.432, "c": 10.987}, "sites": [["K", "4g", 0.2224, 0.1256, 0], ["K", "4h", 0.2329, 0.3881, 0.5], ["Pd", "4e", 0, 0, 0.2515], ["Se", "4g", 0.1464, 0.4106, 0], ["Se", "4h", 0.1729, 0.1763, 0.5], ["Se", "8i", 0.0353, 0.8535, 0.2322], ["Se", "8i", 0.1555, 0.6524, 0.3329], ["Se", "8i", 0.1992, 0.3249, 0.1666], ["Se", "8i", 0.2083, 0.5175, 0.2692]]}}, "values": {"volume_Å3_per_atom": 27.42, "density_g_per_cm3": 4.54, "formation_energy_eV_per_atom": -0.346, "band_gap_eV": 0.55, "least_direct_gap_eV": 0.55, "magnetic_order": "none"}, "measured": ["The calculation began from the structure of COD 8107492 (Kim, Zeitschrift für Kristallographie - New Crystal Structures, 2023, doi:10.1515/ncrs-2023-0081)."], "notes_on_the_results": {"notes": ["Relaxed K₂PdSe₁₀: space group Pbam, 52 atoms in the primitive cell, 27.42 Å³ per atom, 4.54 g/cm³", "Neighbours: K1 and K2 have 10 Se at 3.29 to 3.80 Å [2 more Se at 4.29 Å]. Pd has 4 Se (2 at 2.44 and 2 at 2.46 Å) [PdSe₄ square]. Se1, Se2, Se4 and Se5 have 2 Se at 2.38 to 2.40 Å (99 to 106° apart) and 2 K at 3.46 to 3.80 Å. Se3 and Se6 have 1 Se at 2.40 Å, 1 Pd at 2.44 to 2.46 Å (Se–Se–Pd 107 to 108°) and 2 K at 3.29 to 3.50 Å. The shortest K–Pd distance is 3.88 Å.", "DFT ends in this structure both from the starting structure and from a learned potential's guess.", "Formation energy: −0.346 eV per atom, from bcc K (space group Im-3m), fcc Pd (space group Fm-3m) and trigonal Se (space group P3_121).", "Magnetism: no moments survive from a start with parallel spins.", "Band gap (revPBE+D3): 0.55 eV, direct, at Γ."]}, "run_times": {"this_calculation": ["The learned potential PET-MAD, first guess at the structure, which DFT may not use (52 atoms): 24 s on 4 vCPUs (AMD EPYC).", "revPBE+D3 single point, 5 runs (52 atoms): from 24 s (8 k-points, spin-polarised) to 50 s (32 k-points) on 16 vCPUs, summing to 2.9 min.", "revPBE+D3 relaxation, 2 runs (52 atoms): 20 s (8 k-points, 6 steps) and 53 s (12 k-points, 10 steps) on 16 vCPUs (AMD EPYC).", "revPBE+D3 single point with band energies, 2 runs (52 atoms, 16 k-points): 27 s (bands at 4 k-points) and 69 s (bands at 54 k-points) on 16 vCPUs (AMD EPYC).", "s-dftd3, D3 dispersion energies at several volumes (52 atoms): 2 s on 4 vCPUs (AMD EPYC).", "Together these used 93 vCPU-minutes."]}}